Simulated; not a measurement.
{"property": "adsorption energy", "adsorbate": "N2H4", "adsorbate_name": "hydrazine", "adsorbate_formula": "H4N2", "surface": "Mo(110), with half a layer of O in threefold hollows (2×1)", "series": ["Adsorption of N2H4 on metals with adsorbed O, changing the metal, with its usual cover of O", "Adsorption of N2H4 on the metals, nitrides and oxides that meet in selective deposition, changing the surface"], "definition": "The energy of the slab with one adsorbate, less those of the relaxed clean slab and the free adsorbate, so that a negative one means binding. It has no zero-point, thermal or spin–orbit term.", "method": "Plane-wave PAW DFT, with a dipole correction and Gaussian smearing of 0.2 eV, extrapolated to none. r²SCAN+rVV10 relaxed the slabs at a cutoff of 570 eV with a Γ-centred 3×3 mesh. rev-vdW-DF2, vdW-DF2 and RPBE each relaxed the lowest structure and its references again, with no search of its own (so a looser form may be lower in it) and with the slab scaled to its own lattice, at 510 eV (570 for vdW-DF2). The free adsorbate is in a box, at Γ with 0.01 eV of smearing. The DFT code's cutoffs are the middle of a smooth edge, and its single points have its search for lower electronic states. The slab's runs have no spin.", "slab": "The slab was cut from the bulk crystal, with 4 atomic layers. The lowest 2 are held at the bulk's places. Its cell has 64 Mo and 8 O, and one adsorbate on one side, which is 0.89 per nm².", "search": "The learned potential PET-MAD with D3 and another learned potential proposed poses from 208 starts and 48 further moves. DFT took a few steps in 10 trials, and went on to relax 3. The search was for the whole molecule, and didn't look for its reactions, whose products may lie much lower. Starts were put in contact, so a barrier may lie between the gas and a structure here.", "known_errors": "This sort of face wasn't checked against measurements. On others r²SCAN+rVV10 mostly bound small adsorbates too strongly, with mean errors of 23% for atoms, radicals and CO on bare metals, 31% for other molecules there and 41% on bare conducting compounds. Against the RPA on its own structures, on Cu, Ru, Mo and TiN, r²SCAN+rVV10 bound molecules more strongly by 0.42 eV on average (44%, in 38 cases), and atoms and radicals by 0.45 eV (12%, in 17). rev-vdW-DF2 did so by 21% and 13%. In 70 random cases, two searches that were at least as thorough as this one differed by over 0.05 eV in five (by up to 1.2 eV, or about 50%), and in a sixth only one of them found a minimum with the molecule whole. So a lower structure is missed in a few per cent or more. In 25 cases, 1.3 to 2 times the area moved the energy by 0.02 eV on average (1%), and 0.19 at most. On ten metallic faces two more held layers moved CO's and O's energies by 0.06 eV on average (2%), and by 0.13 at most.", "notes": ["The pattern of O is borrowed from W(110)."], "adsorption_energy_eV": {"r²SCAN+rVV10": -1.73, "rev-vdW-DF2": -1.59, "vdW-DF2": -1.18, "RPBE": -0.64}, "agreement": "The 4 functionals agree on the sign. They span 1.09 eV, or 63% of r²SCAN+rVV10's value.", "log10_of_the_desorption_rate_per_s": {"about": "Only an estimate, which takes the binding energy for the barrier. Its prefactor of 1e15 per second is assumed, and could be off by two or three powers of ten. Each 0.1 eV of error in the energy is about another, and r²SCAN+rVV10 mostly binds too strongly, so the true rate is probably higher, and may lie outside the range. A reaction may come first.", "150 °C": {"r²SCAN+rVV10": -6, "range_over_the_functionals": [-6, 7]}, "300 °C": {"r²SCAN+rVV10": 0, "range_over_the_functionals": [0, 9]}}, "in_r²SCAN+rVV10": {"geometry": {"about": "A bond here is a distance within 0.4 Å of the sum of two covalent radii, or 0.3 Å with H.", "binding": "2 of its N are each bonded to 1 Mo of the surface.", "bonds_to_the_surface": {"adsorbate N (which had bonds to 2 H and 1 N) to surface Mo (which had 1 O among its neighbours)": {"ang": [2.31, 2.34], "bond_index_ICOBI": [0.31, 0.29]}}, "height_of_its_lowest_N_over_the_outermost_O_ang": 1.04, "its_most_changed_bonds_free_and_adsorbed_ang": {"N–N": [[1.434, 1.455]], "N–H": [[1.011, 1.022], [1.011, 1.021], [1.015, 1.021], [1.015, 1.018]]}, "largest_move_in_the_slab_but_for_H_ang": {"Mo": 0.14}, "shortest_distance_to_its_periodic_images_ang": 8.49}, "parts_of_the_energy_eV": {"straining_the_slab": 0.35, "straining_the_adsorbate": 0.32, "joining_the_two_in_those_shapes": -2.4}, "rVV10's_term_within_the_whole_eV": -0.33, "bader_charges_e": {"net_on_the_adsorbate's_atoms": 0.18, "at_its_closest_bonds_before_and_after": {"adsorbate N (which had bonds to 2 H and 1 N)": [-0.69, -0.77], "surface Mo (which had 1 O among its neighbours)": [0.37, 0.52]}}, "dipole_of_the_free_adsorbate_debye": 1.91, "work_function_clean_and_covered_eV": [5.17, 3.86], "d_band_centre_of_the_clean_site_from_the_fermi_level_eV": {"Mo": -0.37}, "vibrations": {"about": "Harmonic and unscaled. The slab is fixed. Modes against the surface are rough, and those under 100 cm⁻¹ aren't listed.", "free_per_cm": [3555, 3549, 3451, 3439, 1686, 1671, 1332, 1302, 1119, 990, 799, 427], "adsorbed_per_cm": [3494, 3464, 3379, 3370, 1617, 1598, 1383, 1184, 1136, 1097, 946, 584, 542, 369, 286, 201, 171, 143], "change_of_zero_point_energy_on_adsorption_eV": 0.1}, "other_relaxed_structures": [{"binding": "2 of its N are each bonded to 1 Mo of the surface. It donates 1 hydrogen bond.", "closest_bonds": ["adsorbate N (which had bonds to 2 H and 1 N) to surface Mo (which had 1 O among its neighbours), 2.33 Å", "adsorbate N (which had bonds to 2 H and 1 N) to surface Mo (which had 2 O among its neighbours), 2.40 Å"], "energy_from_the_same_zero_eV": -1.6}, {"binding": "1 of its N is bonded to 1 Mo of the surface.", "closest_bonds": ["adsorbate N (which had bonds to 2 H and 1 N) to surface Mo (which had 1 O among its neighbours), 2.29 Å"], "energy_from_the_same_zero_eV": -1.44}], "structure": {"about": "In Å, from the slab's nearest atom, with z along the outward normal.", "cell_ang": [[10.891, 0.0, 0.0], [-3.63, 10.268, 0.0], [0.0, 0.0, 25.0]], "adsorbate": ["N -1.59 -1.77 1.07", "N -1.45 -3.22 1.03", "H -2.31 -1.49 1.72", "H -0.69 -1.37 1.35", "H -2.35 -3.64 1.28", "H -0.75 -3.52 1.70"], "nearest_atoms_of_the_slab": ["O 0.00 0.00 0.00", "Mo -0.63 -3.56 -1.10", "Mo -1.57 -0.93 -1.12", "O 0.88 -2.61 0.03", "O -3.71 -5.20 -0.01", "Mo -3.27 -3.60 -1.23", "O -4.61 -2.65 -0.01", "Mo 1.33 -1.01 -1.16", "O 1.72 -5.20 0.00", "Mo -4.15 -1.02 -1.16", "Mo -2.31 -6.16 -1.15"]}}, "as_the_other_functionals_relaxed_it": {"rev-vdW-DF2": {"lattice_longer_by_percent": 0.1, "bond_from_its_N_to_Mo_ang": 2.3}, "vdW-DF2": {"lattice_longer_by_percent": 2.7, "bond_from_its_N_to_Mo_ang": 2.4}, "RPBE": {"lattice_longer_by_percent": 1.0, "bond_from_its_N_to_Mo_ang": 2.37}}, "orbital_levels_from_the_vacuum_eV": {"about": "An empty level within 1.2 eV of the vacuum is left out.", "r²SCAN+rVV10": {"free_adsorbate": {"highest_filled": -6.03}}}, "runs_below": "They are those on the slab with its adsorbate, and any that ran out of memory. The references' had like inputs, and are left out with their warnings. The first steps were stopped after six on purpose, which the DFT code can call a failure.", "run_times": ["relaxations with a learned potential, and not DFT (78 atoms): 34 s on one shared H100.", "search for poses with the learned potential PET-MAD-S 1.6.0 and D3 (78 atoms): 683 s on 16 vCPUs (AMD EPYC).", "r²SCAN+rVV10 first steps from several poses in the DFT code, 3 runs (78 atoms): 728 to 2,284 s each on 8 vCPUs (AMD EPYC, Intel Xeon).", "r²SCAN+rVV10 relaxation (78 atoms): 291 s on 8 vCPUs (AMD EPYC).", "r²SCAN+rVV10 forces at displaced structures, for vibrations, in the DFT code (78 atoms): 3,580 s on 8 vCPUs (AMD EPYC).", "run in the DFT code that needed more memory, 2 runs: 453 to 592 s each on 8 vCPUs (AMD EPYC, Intel Xeon).", "r²SCAN+rVV10 single point (78 atoms): 1,000 s on 16 vCPUs (Intel Xeon).", "r²SCAN+rVV10 single point, 2 runs (78 atoms): 338 to 466 s each on 8 vCPUs (AMD EPYC, Intel Xeon).", "rev-vdW-DF2 relaxation (78 atoms): 710 s on 8 vCPUs (Intel Xeon).", "rev-vdW-DF2 single point (78 atoms): 185 s on 8 vCPUs (Intel Xeon).", "vdW-DF2 relaxation (78 atoms): 364 s on 8 vCPUs (AMD EPYC).", "vdW-DF2 single point (78 atoms): 116 s on 8 vCPUs (AMD EPYC).", "RPBE relaxation (78 atoms): 484 s on 8 vCPUs (Intel Xeon).", "RPBE single point (78 atoms): 169 s on 8 vCPUs (Intel Xeon)."]}